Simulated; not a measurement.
{"property": "hyperfine couplings of a paramagnetic defect, as ESR and ENDOR would see them", "host": "monoclinic HfO₂", "formula": "HfO2", "defect": "C on a site of O next to W on a site of Hf", "symbol": "C_O–W_Hf", "charge": 1, "spin_S": "1/2", "lies_on": "site 1 of O's 2 kinds (4 Hf at a mean 2.20 Å in the crystal)", "method": "Every coupling is calculated by DFT, and not measured, in the plane-wave PAW program VASP 6.6.1 (a patched build), with the tensors as in Szász, Hornos, Marsman and Gali (Phys. Rev. B 88, 075202). Each is under its method's name: the screened hybrid HSE06; DD-PBE0, an unscreened hybrid with a share of 1/ε∞ = 0.22 of exact exchange (with ε∞ from r²SCAN in our DFT code); the meta-GGA r²SCAN; or the GGA PBEsol. With less exact exchange a trapped carrier tends to spread further. The cell has 144 sites, on r²SCAN's lattice from our DFT code, with the Γ point alone, a cutoff of 400 eV and the PAW files C, Hf_sv, O and W_sv_GW. The starting structure and the spin came from an earlier search over sites, shapes and spins, in r²SCAN and HSE06 in our DFT code. HSE06 relaxed it at that spin, aiming at forces under 0.05 eV/Å. Each method was then made self-consistent at that one structure and spin, from HSE06's orbitals. The contact term includes VASP's perturbative term for the core's polarisation at C and O, which VASP finds with a GGA's potential in every method. It leaves out the frozen core's polarisation at Hf and W. No quadrupole coupling is given for Hf, as the field gradient there depends too much on the PAW file or on spin–orbit coupling. The calculation is scalar-relativistic, with no spin–orbit coupling, and so has no g shift and no orbital term. It has no vibrations either. Nuclear spins, moments and abundances are from EasySpin's table, after Stone (IAEA INDC(NDS)-0658 and 0650).", "lab_check": "For transition-metal guests' own nuclei, the method missed its check against 28 measured couplings: HSE06's median error in a coupling's size was 39%, with 8 within 30%. DD-PBE0's was 39%, r²SCAN's 51% and PBEsol's 48%. Even the 16 d³ and d⁵ ions of V to Fe, which have little orbital moment, were all too small in size in HSE06, by 30 to 57%. The 5 d⁷ and d⁸ ions of Co, Ni and Cu, whose orbital term is left out, were all too large, by 15 to 216%. For nuclei other than transition-metal guests' own, the method passed its check against 73 measured couplings of 45 centres: HSE06's median error in a coupling's size was 7%, with 65 within 30%. DD-PBE0's was 7%, r²SCAN's 10% and PBEsol's 19%. HSE06's median error in 16 measured quadrupole couplings' sizes was 8%, and 58 of 71 centres had the point group of their source's model. Signs weren't checked, and many of the measured values were read from abstracts or from others' tables. Another 8 measured centres have no finished calculation.", "known_error": "In tests in HSE06 on a few centres, the largest coupling of the atom with the most spin changed by up to 7% in a cell twice as large (5 centres, in SiC, AlN, Si₃N₄ and HfO₂), by up to 3% with a higher cutoff and finer grids (9 centres), and by under 1% when relaxed further (10). In the first two of those tests, weaker couplings changed by up to 11% and 6%. All of those were at the Γ point. For five more centres in smaller cells of InGaZnO₄, In₂O₃ and ZnO, three of them at a mean-value point, the higher cutoff and finer grids changed none by over 4%. In narrower gaps the spin reaches further, and the errors are larger: for Se⁺ in Si, in PBEsol, 512 sites on a mesh changed the nearest Si's coupling by about 20%, and a weaker one by over a factor of two. Each PAW file was tested on a few small radicals or free ions, against all-electron X2C in PySCF in the same functional, with the coupling's operator by our own code. Each isotope below has VASP's error in a for the worst test with s-like spin, and for the worst with pure p or d spin, whose a comes from polarisation alone, where there was such a test. Those errors are percentages of the all-electron HSE06 value, and a positive one lies on the side away from zero. With p or d spin, much of r²SCAN's and PBEsol's difference from HSE06 in a is this error in the core's treatment, so b and the atoms' spins compare the functionals more fairly. The field gradients weren't tested in that way. Quadrupole couplings of B, Zn, Ga, Ge and In may be somewhat off. Searching 61 defects again, with three times the random moves, found a lower state at 7 of their 183 stable charges (4%).", "definitions": "Couplings are for H = S·A·I, with the state's whole spin S, and include the sign of the isotope's magnetic moment. The isotropic part a is the contact term. The axial part b is half of the dipolar principal value of largest size, so an axial tensor has a + 2b along its axis and a − b across it. At g = 2, 28.0 MHz splits a line by 1 mT. Vzz is the electric field gradient's principal value of largest size, and η is |Vxx − Vyy|/|Vzz|. In the methods other than HSE06, b and Vzz are from the principal values whose axes lie nearest to HSE06's. An atom's spin is the net spin, in electrons, of all the space that is nearer to it than to any other atom, so a vacancy's is shared among its neighbours. The parts by angular momentum are those within its PAW sphere, which misses much of a diffuse orbital and can take in some of a neighbour's. Places are in Å from the defect's middle. They and the axes are in the Cartesian frame of the primitive cell below. A small v is a vacancy.", "notes": ["In the search this charge was never the lowest, at any Fermi level in the gap, so it would be seen only out of equilibrium, as after light or irradiation.", "A list of an atom's neighbours stops at twelve, so more can lie within its range of lengths.", "No a is given in r²SCAN for W. In the other methods it may be well off too, through the PAW file. "], "structure_in_HSE06": {"in_words": "One C lies on a 4-fold site of O, with 1 W at 1.91 Å, 3 Hf at 2.33 to 2.44 Å and 8 O at 2.44 to 2.94 Å. One W lies on a 7-fold site of Hf, with 6 O at 1.89 to 2.25 Å and 1 C at 1.91 Å. Those two atoms are 1.91 Å apart.", "atoms_as_element_x_y_z_spin": ["C 0.24 -0.68 0.63 0.69", "W -0.24 0.68 -0.63 -0.02", "O -1.34 2.06 0.05 0.01", "O -1.86 -0.39 -0.91 0.03", "O 1.27 1.68 -1.52 0.00", "O -0.93 1.23 -2.52 0.00", "O 0.87 1.65 1.00 0.10", "O 0.81 -0.89 -1.86 0.03", "Hf 2.00 -1.95 -0.22 0.02", "Hf -0.67 -2.40 2.01 0.00", "Hf 1.59 0.20 2.46 0.05", "O 2.71 -1.31 1.69 0.01", "O 0.02 -0.93 3.40 0.01", "O -1.39 -3.02 0.09 0.02", "O 0.90 -3.50 1.01 0.01", "O -2.40 -1.34 1.72 0.00"]}, "spin_on_all_atoms_by_element": {"HSE06": {"C": 0.69, "Hf": 0.08, "O": 0.26, "W": -0.02}, "DD-PBE0": {"C": 0.68, "Hf": 0.08, "O": 0.26, "W": -0.02}, "r²SCAN": {"C": 0.66, "Hf": 0.08, "O": 0.27, "W": -0.01}, "PBEsol": {"C": 0.6, "Hf": 0.09, "O": 0.31, "W": 0.01}}, "isotopes": {"¹³C": {"I": "1/2", "γ/2π_MHz/T": 10.708, "natural_abundance_percent": 1.07, "tests_on_radicals": {"with s-like spin": {"all_electron_a_in_HSE06_MHz": 288, "VASP's_error_percent": {"HSE06": 1, "r²SCAN": 9, "PBEsol": 5}}, "with pure p spin": {"all_electron_a_in_HSE06_MHz": 83.2, "VASP's_error_percent": {"HSE06": 5, "r²SCAN": 40, "PBEsol": 19}}, "VASP's_error_in_b_in_HSE06_percent": 3}}, "¹⁸³W": {"I": "1/2", "γ/2π_MHz/T": 1.796, "natural_abundance_percent": 14.31, "tests_on_radicals": {"with pure d spin": {"all_electron_a_in_HSE06_MHz": -355, "VASP's_error_percent": {"HSE06": 28, "r²SCAN": 46, "PBEsol": 16}}}}, "¹⁷O": {"I": "5/2", "γ/2π_MHz/T": -5.774, "Q_barn": -0.0256, "natural_abundance_percent": 0.038, "tests_on_radicals": {"with s-like spin": {"all_electron_a_in_HSE06_MHz": -275, "VASP's_error_percent": {"HSE06": 3, "r²SCAN": 15, "PBEsol": 6}}, "with pure p spin": {"all_electron_a_in_HSE06_MHz": -58.8, "VASP's_error_percent": {"HSE06": 5, "r²SCAN": 69, "PBEsol": 19}}, "VASP's_error_in_b_in_HSE06_percent": 2}}, "¹⁷⁷Hf": {"I": "7/2", "γ/2π_MHz/T": 1.728, "Q_barn": 3.37, "natural_abundance_percent": 18.6, "tests_on_radicals": {"with pure d spin": "none", "with s-like spin": {"all_electron_a_in_HSE06_MHz": 511, "VASP's_error_percent": {"HSE06": 10, "r²SCAN": 10, "PBEsol": 12}}, "VASP's_error_in_b_in_HSE06_percent": -7}}}, "about_the_shells": "No symmetry was imposed on the runs. The approximate point group has those of the crystal's operations that keep the nearby atoms within 0.07 Å (0.2 Å in a flexible network, if its bonds match), and the main spins and their couplings within 15%, in HSE06 or on a mesh if one was run. Spins and tensors are averaged over it, since the supercell and its k-point often have less symmetry than the defect. Where they split like nuclei by more than that, the group found is too low. A shell is the nuclei of one element that lie about as far from the defect's middle and whose principal values match within about 5% of the largest, by symmetry or by chance. Its values are their mean, and its place, neighbours and axis are those of one of them. Only the defect's own atoms, those with the most spin and the most strongly coupled are given, and none that lies nearly as close to the defect's image in the next cell. The values are for one frozen structure, whose spin can be gathered on fewer atoms than ESR finds. A real centre that hops or tunnels between like distortions shows their average, and one on another of the host's sites may differ.", "approximate_point_group": "C1", "shells": [{"nucleus": "¹³C", "count": 1, "role": "the defect's own and the one with the most spin in HSE06", "place_Å": "0.24 -0.68 0.63", "neighbours": "1 W at 1.91 Å and 3 Hf at 2.33 to 2.44 Å", "spin_on_each_atom": {"HSE06": 0.686, "DD-PBE0": 0.678, "r²SCAN": 0.661, "PBEsol": 0.598}, "spin_in_its_sphere_in_HSE06": {"s": 0.017, "p": 0.344}, "isotropic_a_MHz": {"HSE06": 38.3, "DD-PBE0": 36.5, "r²SCAN": 87.8, "PBEsol": 34.4}, "core's_part_of_a_in_HSE06_MHz": -70.6, "axial_b_MHz": {"HSE06": 55.7, "DD-PBE0": 55.5, "r²SCAN": 57.4, "PBEsol": 49.6}, "principal_values_in_HSE06_MHz": [150, -22.0, -12.9], "axis_of_b_in_HSE06": "0.29 0.75 0.60"}, {"nucleus": "¹⁸³W", "count": 1, "role": "the defect's own", "place_Å": "-0.24 0.68 -0.63", "from_the_nearest_atom_with_the_most_spin_Å": 1.91, "neighbours": "6 O at 1.89 to 2.25 Å and 1 C at 1.91 Å", "spin_on_each_atom": {"HSE06": -0.024, "DD-PBE0": -0.02, "r²SCAN": -0.008, "PBEsol": 0.007}, "spin_in_its_sphere_in_HSE06": {"s": -0.01, "d": -0.027, "f": 0.007}, "isotropic_a_MHz": {"HSE06": -21.2, "DD-PBE0": -20.7, "PBEsol": -19.7}, "axial_b_MHz": {"HSE06": 3.41, "DD-PBE0": 3.36, "r²SCAN": 2.52, "PBEsol": 3.21}, "principal_values_in_HSE06_MHz": [-25.9, -23.4, -14.4], "axis_of_b_in_HSE06": "0.13 0.99 0.07"}, {"nucleus": "¹⁷O", "count": 1, "place_Å": "0.87 1.65 1.00", "from_the_nearest_atom_with_the_most_spin_Å": 2.44, "neighbours": "3 Hf at 2.15 to 2.27 Å, 1 W at 2.20 Å, 1 C at 2.44 Å and 1 O at 2.44 Å", "spin_on_each_atom": {"HSE06": 0.095, "DD-PBE0": 0.096, "r²SCAN": 0.094, "PBEsol": 0.1}, "spin_in_its_sphere_in_HSE06": {"s": 0.006, "p": 0.076}, "isotropic_a_MHz": {"HSE06": -44.0, "DD-PBE0": -43.0, "r²SCAN": -47.1, "PBEsol": -34.8}, "core's_part_of_a_in_HSE06_MHz": 12.5, "axial_b_MHz": {"HSE06": -15.7, "DD-PBE0": -15.7, "r²SCAN": -15.4, "PBEsol": -15.5}, "principal_values_in_HSE06_MHz": [-75.4, -28.7, -27.9], "axis_of_b_in_HSE06": "0.36 0.92 0.18", "quadrupole_coupling_eQVzz/h_MHz": {"HSE06": -2.84, "DD-PBE0": -2.84, "r²SCAN": -2.75, "PBEsol": -2.81}, "η_in_HSE06": 0.46}, {"nucleus": "¹⁷⁷Hf", "count": 1, "place_Å": "1.59 0.20 2.46", "from_the_nearest_atom_with_the_most_spin_Å": 2.44, "neighbours": "6 O at 2.03 to 2.23 Å and 1 C at 2.44 Å", "spin_on_each_atom": {"HSE06": 0.048, "DD-PBE0": 0.047, "r²SCAN": 0.046, "PBEsol": 0.045}, "spin_in_its_sphere_in_HSE06": {"s": 0.001, "p": 0.004, "d": 0.033}, "isotropic_a_MHz": {"HSE06": 39.8, "DD-PBE0": 39.0, "r²SCAN": 37.3, "PBEsol": 30.5}, "axial_b_MHz": {"HSE06": 8.11, "DD-PBE0": 8.12, "r²SCAN": 7.96, "PBEsol": 7.48}, "principal_values_in_HSE06_MHz": [56.0, 32.2, 31.2], "axis_of_b_in_HSE06": "0.59 0.41 0.69"}, {"nucleus": "¹⁷O", "count": 1, "place_Å": "0.81 -0.89 -1.86", "from_the_nearest_atom_with_the_most_spin_Å": 2.56, "neighbours": "3 Hf at 2.15 to 2.29 Å and 1 W at 2.25 Å", "spin_on_each_atom": {"HSE06": 0.033, "DD-PBE0": 0.033, "r²SCAN": 0.034, "PBEsol": 0.038}, "spin_in_its_sphere_in_HSE06": {"s": 0.002, "p": 0.025}, "isotropic_a_MHz": {"HSE06": -17.7, "DD-PBE0": -17.4, "r²SCAN": -19.0, "PBEsol": -15.2}, "core's_part_of_a_in_HSE06_MHz": 4.03, "axial_b_MHz": {"HSE06": -5.4, "DD-PBE0": -5.44, "r²SCAN": -5.72, "PBEsol": -5.84}, "principal_values_in_HSE06_MHz": [-28.5, -12.7, -12.0], "axis_of_b_in_HSE06": "-0.46 -0.18 0.87", "quadrupole_coupling_eQVzz/h_MHz": {"HSE06": -2.57, "DD-PBE0": -2.55, "r²SCAN": -2.45, "PBEsol": -2.39}, "η_in_HSE06": 0.35}, {"nucleus": "¹⁷⁷Hf", "count": 1, "place_Å": "2.00 -1.95 -0.22", "from_the_nearest_atom_with_the_most_spin_Å": 2.33, "neighbours": "6 O at 2.02 to 2.29 Å and 1 C at 2.33 Å", "spin_on_each_atom": {"HSE06": 0.019, "DD-PBE0": 0.019, "r²SCAN": 0.016, "PBEsol": 0.019}, "spin_in_its_sphere_in_HSE06": {"s": 0.001, "p": 0.002, "d": 0.01}, "isotropic_a_MHz": {"HSE06": 21.1, "DD-PBE0": 20.7, "r²SCAN": 15.7, "PBEsol": 17.5}, "axial_b_MHz": {"HSE06": 3.47, "DD-PBE0": 3.45, "r²SCAN": 3.2, "PBEsol": 3.2}, "principal_values_in_HSE06_MHz": [28.0, 18.4, 16.8], "axis_of_b_in_HSE06": "0.92 -0.29 -0.27"}, {"nucleus": "¹⁷O", "count": 1, "place_Å": "-1.86 -0.39 -0.91", "from_the_nearest_atom_with_the_most_spin_Å": 2.62, "neighbours": "1 W at 1.96 Å and 2 Hf at 2.15 to 2.16 Å", "spin_on_each_atom": {"HSE06": 0.028, "DD-PBE0": 0.029, "r²SCAN": 0.03, "PBEsol": 0.033}, "spin_in_its_sphere_in_HSE06": {"s": 0.001, "p": 0.023}, "isotropic_a_MHz": {"HSE06": -10.4, "DD-PBE0": -10.1, "r²SCAN": -11.2, "PBEsol": -8.32}, "core's_part_of_a_in_HSE06_MHz": 3.73, "axial_b_MHz": {"HSE06": -5.11, "DD-PBE0": -5.14, "r²SCAN": -5.33, "PBEsol": -5.32}, "principal_values_in_HSE06_MHz": [-20.6, -5.95, -4.58], "axis_of_b_in_HSE06": "0.89 -0.41 0.22", "quadrupole_coupling_eQVzz/h_MHz": {"HSE06": -3.18, "DD-PBE0": -3.13, "r²SCAN": -2.92, "PBEsol": -2.72}, "η_in_HSE06": 0.23}, {"nucleus": "¹⁷O", "count": 1, "place_Å": "-1.39 -3.02 0.09", "from_the_nearest_atom_with_the_most_spin_Å": 2.9, "neighbours": "3 Hf at 2.03 to 2.14 Å", "spin_on_each_atom": {"HSE06": 0.024, "DD-PBE0": 0.024, "r²SCAN": 0.024, "PBEsol": 0.026}, "spin_in_its_sphere_in_HSE06": {"s": 0.001, "p": 0.016}, "isotropic_a_MHz": {"HSE06": -7.08, "DD-PBE0": -6.89, "r²SCAN": -8.25, "PBEsol": -5.24}, "core's_part_of_a_in_HSE06_MHz": 2.69, "axial_b_MHz": {"HSE06": -3.52, "DD-PBE0": -3.54, "r²SCAN": -3.74, "PBEsol": -3.75}, "principal_values_in_HSE06_MHz": [-14.1, -3.61, -3.51], "axis_of_b_in_HSE06": "0.64 0.77 0.01", "quadrupole_coupling_eQVzz/h_MHz": {"HSE06": -0.63, "DD-PBE0": -0.6, "r²SCAN": -0.51, "PBEsol": -0.52}, "η_in_HSE06": 0.24}], "agreement_between_methods": {"about": "Each is against HSE06. The overlap is 1 − Σ|s − s′|/Σ(|s| + |s′|) over all atoms, and is 1 where their spins are the same. The counts and the mean are over the shells above that have a principal value of 5 MHz or more in HSE06, and the mean is of the changes' sizes, in the principal value whose axis lies nearest to that of HSE06's largest. DD-PBE0 has nearly HSE06's share of exact exchange in this host, so their agreement is little test.", "DD-PBE0": {"overlap_of_the_atoms'_spins": 0.99, "shells_with_the_same_sign_of_a": "8 of 8", "same_strongest_shell": true, "mean_change_in_the_largest_principal_value_percent": 1}, "r²SCAN": {"overlap_of_the_atoms'_spins": 0.97, "shells_with_the_same_sign_of_a": "7 of 7", "same_strongest_shell": true, "mean_change_in_the_largest_principal_value_percent": 13}, "PBEsol": {"overlap_of_the_atoms'_spins": 0.91, "shells_with_the_same_sign_of_a": "8 of 8", "same_strongest_shell": true, "mean_change_in_the_largest_principal_value_percent": 11}}, "host_crystal": {"space_group": "P2_1/c", "primitive_cell_Å": ["5.1136 0.0000 -0.0068", "0.0000 5.1816 0.0000", "-0.8647 0.0000 5.2237"], "supercell_matrix": [[-1, 2, -1], [1, 2, 1], [2, -1, -1]], "nearest_image_Å": 12.4}, "run_times": ["a rough start in PBEsol or PBEsol+U, an HSE06 relaxation, and the couplings in HSE06 and then in the three other methods, in VASP (144 atoms): 8,521 s on 16 vCPUs (Intel Xeon)."]}